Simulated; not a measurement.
{"formula": "Sr2PdSn", "space_group": "Amm2", "property": "plasma frequency and Fermi velocity", "method": {"name": "r²SCAN", "program": "The DFT code and BoltzTraP2 26.3.1", "known_error": "In our tests on 28 metals, its plasma frequencies missed the measured ones by 13% in the median and were mostly too high, most of all in the magnets Fe and FeSn, at 1.7 and 2.6 times the measured."}, "notes": ["BoltzTraP2 interpolated the bands from 696 irreducible k-points. The sums over the Fermi surface are at 300 K, without spin–orbit coupling. The plasma frequency is Drude's, unscreened. All electrons are taken to have one mean free path λ, which isn't calculated. Correlations that make electrons heavier are left out."], "structure": {"cell": {"a": 4.709, "b": 4.943, "c": 11.067}, "sites": [["Sr", "2a", 0, 0, 0], ["Sr", "2b", 0.5, 0, 0.2869], ["Pd", "2a", 0, 0, 0.7039], ["Sn", "2b", 0.5, 0, 0.5904]], "relaxed_in": "r²SCAN", "starting_structure": "a calculated one from the Alexandria database"}, "values": {"plasma_frequency_eV": 3.07, "rms_fermi_velocity_1e5_m_per_s": 4.39, "resistivity_times_mean_free_path_1e-16_ohm_m2": 26.1, "lowest_plasma_frequency_eV": 1.7, "highest_plasma_frequency_eV": 4.73, "resistivity_times_mean_free_path_along_best_axis_1e-16_ohm_m2": 12.6, "resistivity_times_mean_free_path_along_worst_axis_1e-16_ohm_m2": 65.6}, "ground_state": {"method": "r²SCAN", "program": "dft", "energy_above_hull_meV_per_atom": 106, "magnetic_order": "none"}, "notes_on_the_results": {"notes": ["The plasma frequency is 4.73 eV along a, 1.75 along b and 1.70 along c, with a root mean square of 3.07. On their own k-mesh, these sums have 0.60 states per eV and atom at the Fermi level.", "The resistivity times λ is 12.6 × 10⁻¹⁶ Ω m² along a, 49.0 along b and 65.6 along c, with a harmonic mean of 26.1."]}, "run_times": {"this_property": ["r²SCAN single point with band energies, 4 runs (4 atoms, 420 k-points): from 15 s (bands at 115 k-points) to 28 s (bands at 320 k-points) on 4 vCPUs (AMD EPYC), summing to 87 s.", "r²SCAN single point with band energies (4 atoms, 420 k-points, bands at 696 k-points): 7 s on 16 vCPUs (AMD EPYC).", "BoltzTraP2, band interpolation and Boltzmann transport, 3 runs (4 atoms): from 3 s (3 bands, 115 irreducible k-points) to 5 s (4 bands, 696 irreducible k-points) on 4 vCPUs (AMD EPYC), summing to 12 s.", "Together these used 8.5 vCPU-minutes."]}}